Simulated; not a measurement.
{"property": "XPS core-level shifts at a defect", "host": "monoclinic ZrO₂", "formula": "ZrO2", "space_group": "P2_1/c", "defect": "C on a site of O next to Mg on a site of Zr", "symbol": "C_O–Mg_Zr(-2)", "charge": -2, "series": ["Core-level shifts of C in monoclinic ZrO₂", "Core-level shifts of Mg in monoclinic ZrO₂", "Core-level shifts of the host's atoms around a guest on a site of O next to Mg on a site of Zr in monoclinic ZrO₂"], "method": "Every value is calculated by DFT, and not measured, in the plane-wave PAW program VASP 6.6.1. The cell has 144 sites, on a lattice from r²SCAN in our DFT code, with one mean-value k-point, a cutoff of 410 eV and the PAW files C, Mg_GW, O and Zr_sv. The start is the lowest state of this charge in an earlier search of many sites, shapes and spins, in r²SCAN and HSE06. Its relaxation is in the meta-GGA r²SCAN, as a closed shell. That state's bonds, charges and core levels are used to choose at most three atoms, within 5.5 Å of the defect. On that structure, r²SCAN, the screened hybrid HSE06 and the GGA PBEsol give each one's binding energy as the difference of two total energies (ΔSCF), without and with a whole core hole. Its electron leaves the cell, the valence electrons relax, and the atoms and the other core electrons are held. The hole has no spin, and there is no spin–orbit coupling. Such an energy holds a constant of the PAW file, so only its shift is given, from a reference in the same supercell. Our own code aligns each cell with the perfect one by its far atoms' core levels, and takes out the potential of a charged defect's images, as Kumagai and Oba's point charges (Phys. Rev. B 89, 195205) in the crystal's calculated static permittivity. Bader charges are from critic2, with the smooth valence density summed in the whole density's basins, so they can differ from all-electron ones. The warm-ups start from neutral atoms' density, which in a charged cell draws a harmless warning from VASP's mixer (BRMIX).", "definitions": "A positive shift is to a higher binding energy. It's that between two peaks of one sample, with one Fermi level, in the limit of few defects. A defect that moves the Fermi level also moves all the peaks together, which isn't counted. A charged defect's own potential is counted, with no screening by free carriers or by a nearby defect of the other sign. The initial-state part is from the Kohn–Sham core level in the ground state, and the screening part is the rest, which is negative where the electrons screen the hole better than at the reference. The final state is the one that an SCF with a closed shell reached, and there are no satellites, widths or intensities. Few atoms lie beside a dilute defect, so a shift doesn't show that its peak could be seen. A small v is a vacancy.", "lab_check": "This method missed its lab check, whose mark was a mean miss of 25%. On 36 shifts of a host's atom with one or two known bonds changed, r²SCAN's mean miss was 0.63 eV, or 56% of the measured shifts' mean size (59% in HSE06 and 52% in PBEsol). Of the 34 that were measured at 0.3 eV or more, it gave 33 the right sign and 1 almost no shift, but it gave the smaller shift of Si–H in silicon the wrong sign. All are lines of O, C, Si, Ge or As, so no metal's line was checked, and none was measured at a lone defect in a bulk crystal. They are of the same bond at a surface, at an interface or in a film, where its strain, screening and charge differ. Our shift was too large in 13 of the 14 where our defect was charged (mostly O–H), and too small in 15 of the 22 where it was neutral. On 6 shifts between two forms of a guest, mostly in heavily doped or implanted samples, r²SCAN's mean miss was 2.55 eV (89%), with every sign right. Most of that miss is from two shifts in SiO₂ between forms of opposite charge, which it made about 2.5 times too large.", "known_error": "In our tests in r²SCAN, a cell about twice as large moved 35 shifts at 16 charged defects by a mean 0.02 eV (1.5% of their mean size) and at most 0.08, and 12 shifts at 6 neutral ones by a mean 0.04 eV (6%) and at most 0.15, at a deep defect in silicon. A cutoff of 600 eV with harder PAW files for the light elements moved 20 shifts by a mean 0.01 eV (0.7%). Like atoms' core levels in the perfect cells differ by up to 0.04 eV, and mostly by under 0.01, so a shift of under 0.1 eV means little. Searching 61 defects again, with three times the random moves, found a lower state at 7 of their 183 stable charges (4%).", "notes": ["In our test on one pair of gas molecules, the frozen core of this PAW file for Mg made the Mg 2p shift 13% larger than all-electron ΔSCF's in PySCF."], "lines": [{"line": "C 1s", "atom": "C1", "which": "the defect's own C", "neighbours_in_r²SCAN": "1 O at 1.54 Å and 3 Zr at 2.17 to 2.34 Å", "Bader_charge_in_r²SCAN_e": -0.89, "against": "the line of C_i(+4) in the same crystal", "note": "With the hole in the reference the lowest empty level lies only 0.03 eV in r²SCAN and 0.03 eV in PBEsol above the highest filled one, at this k-point. So some charge may have fallen towards that hole, or another final state may lie close by, and this shift is less sure.", "shift_eV": {"r²SCAN": -9.96, "HSE06": -10.4, "PBEsol": -9.15}, "agreement_between_methods": "The three methods agree on the sign. They span 1.25 eV, or 13% of their mean size.", "parts_in_r²SCAN_eV": {"initial_state": -8.49, "screening": -1.47}, "alignment_and_images_included_in_r²SCAN_eV": -1.1, "reference_sites_in_r²SCAN": [{"neighbours": "3 O at 1.28 to 1.29 Å and 3 Zr at 2.48 to 2.87 Å", "Bader_charge_e": 2.27}]}, {"line": "Mg 2p", "atom": "Mg2", "which": "the defect's own Mg", "neighbours_in_r²SCAN": "6 O at 2.03 to 2.32 Å", "Bader_charge_in_r²SCAN_e": 1.7, "against": "the line of Mg_Zr(-2) in the same crystal", "shift_eV": {"r²SCAN": 0.11, "HSE06": 0.13, "PBEsol": 0.11}, "agreement_between_methods": "The three methods agree on the sign. They span 0.02 eV, or 17% of their mean size.", "parts_in_r²SCAN_eV": {"initial_state": 0.15, "screening": -0.04}, "alignment_and_images_included_in_r²SCAN_eV": 0.03, "reference_sites_in_r²SCAN": [{"neighbours": "7 O at 2.02 to 2.52 Å", "Bader_charge_e": 1.71}]}, {"line": "O 1s", "atom": "O7", "which": "the O whose bonds the defect changes most, or one of several such, which is on or near a site of its own, 2.1 Å from the nearest part of the defect", "neighbours_in_r²SCAN": "2 Zr at 2.01 to 2.14 Å and 1 Mg at 2.06 Å", "Bader_charge_in_r²SCAN_e": -1.35, "against": "the line of O on the same kind of site in the perfect crystal", "shift_eV": {"r²SCAN": -0.74, "HSE06": -0.79, "PBEsol": -0.73}, "shift_from_the_mean_line_of_all_its_sites_eV": {"r²SCAN": -0.97, "HSE06": -1.04, "PBEsol": -0.96}, "agreement_between_methods": "The three methods agree on the sign. They span 0.06 eV, or 8% of their mean size.", "parts_in_r²SCAN_eV": {"initial_state": -0.75, "screening": 0.01}, "alignment_and_images_included_in_r²SCAN_eV": -0.38, "reference_sites_in_r²SCAN": [{"share": 0.5, "neighbours": "4 Zr at 2.15 to 2.27 Å", "Bader_charge_e": -1.36, "shift_from_the_mean_eV": 0.22}, {"is_this_atom's": true, "share": 0.5, "neighbours": "3 Zr at 2.05 to 2.16 Å", "Bader_charge_e": -1.3, "shift_from_the_mean_eV": -0.22}]}], "structure_in_r²SCAN": {"shape": "One C lies between the sites, with 1 O at 1.54 Å and 3 Zr at 2.17 to 2.34 Å. One Mg lies on a 7-fold site of Zr, with 6 O at 2.03 to 2.32 Å. A 3-fold site of O is empty, 1.39 Å from the C and 2.32 Å from the Mg. Those two atoms are 3.49 Å apart. The empty site of O is of kind 2 of 2, which has 3 Zr at 2.05 to 2.16 Å in the perfect crystal.", "largest_force_eV_per_Å": 0.03, "triplet_above_the_closed_shell_at_this_structure_and_k_point_eV": 2.29, "nearest_and_most_shifted_atoms": {"columns": "atom, x, y and z (Å from the defect's middle), Bader charge (e), and initial-state shift (eV; C 1s, Mg 2p, O 1s and Zr 3d) from its own site in the perfect crystal, or for one of the defect's own atoms from its reference", "rows": ["C1 -0.109 0.096 -1.585 -0.89 -8.49", "Mg2 0.443 -0.414 1.821 +1.70 +0.15", "O3 -0.045 1.119 -2.730 -1.20 +1.32", "Zr4 -1.948 -0.754 -0.640 +2.52 -0.71", "O5 -1.275 -1.338 1.246 -1.34 -0.65", "O6 1.111 -1.839 3.136 -1.39 -0.68", "O7 -0.730 1.198 2.349 -1.35 -0.75", "Zr8 0.946 1.883 -0.946 +2.44 -0.97", "O9 1.861 0.762 0.672 -1.41 -0.53", "O10 1.621 0.747 3.383 -1.37 -0.69", "O11 1.517 -1.961 0.462 -1.35 -0.60", "Zr12 1.225 -0.409 -3.437 +2.54 -0.62", "O13 -0.960 -2.499 -1.180 -1.29 -0.49", "O14 2.550 0.767 -1.969 -1.36 -0.42", "O15 -2.813 0.758 -1.954 -1.35 -0.33", "O16 -0.897 2.937 -1.205 -1.32 -0.32"]}, "references": {"C_i(+4)": "One C lies between the sites, with 3 O at 1.28 to 1.29 Å and 3 Zr at 2.48 to 2.87 Å.", "Mg_Zr(-2)": "One Mg lies on a 7-fold site of Zr, with 7 O at 2.02 to 2.52 Å."}, "primitive_cell_Å": ["5.1534 0.0000 -0.0098", "0.0000 5.2249 0.0000", "-0.8617 0.0000 5.2606"], "supercell_matrix": [[-1, -2, -1], [1, -2, 1], [-2, 1, 1]], "nearest_image_Å": 12.5}, "run_times": ["r²SCAN relaxation in VASP, with core levels and a triplet's single point, 3 runs (144 to 145 atoms): 619 to 963 s each on 16 vCPUs (AMD EPYC).", "r²SCAN relaxation of the perfect cell in VASP, with core levels and Bader charges (144 atoms): 405 s on 16 vCPUs (AMD EPYC).", "r²SCAN single point in VASP, and its Bader charges in critic2, 4 runs (144 to 145 atoms): 195 to 532 s each on 16 vCPUs (AMD EPYC, Intel Xeon).", "r²SCAN single points without a core hole and with each, in VASP, from a semilocal warm-up, 4 runs (144 to 145 atoms): 358 to 974 s each on 16 vCPUs (AMD EPYC, Intel Xeon).", "HSE06 single point without a core hole, in VASP, from a semilocal warm-up, 4 runs (144 to 145 atoms): 838 to 1,571 s each on 16 vCPUs (AMD EPYC).", "HSE06 single point with a core hole, in VASP, from a semilocal warm-up, 7 runs (144 to 145 atoms): 1,074 to 1,860 s each on 16 vCPUs (AMD EPYC, Intel Xeon).", "PBEsol single points without a core hole and with each, in VASP, from a semilocal warm-up, 4 runs (144 to 145 atoms): 213 to 523 s each on 16 vCPUs (AMD EPYC, Intel Xeon).", "PBEsol single point without a core hole, in VASP, from a semilocal warm-up (144 atoms): 140 s on 16 vCPUs (AMD EPYC)."]}